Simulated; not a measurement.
{"formula": "SrO", "space_group": "Fm-3m", "property": "lattice thermal conductivity", "of": {"temperature_K": 600}, "method": {"name": "the phonons' Boltzmann equation with three-phonon, four-phonon and isotope scattering, and wave-like tunnelling between branches, on forces from r²SCAN", "program": "The DFT code, phono3py 4.13 and FourPhonon 1.3, with our own scripts for the force constants", "known_error": "In our test of r²SCAN near 300 K on 7 crystals with such strongly damped phonons, it was typically a factor of 1.4 from the measured value, and mostly too low."}, "notes": ["The conductivity is a mean over directions, for the perfect lattice as it is at 0 K, whether or not that survives to this temperature.", "The force constants were fitted to the forces in 72 randomly displaced supercells, with Born charges found by perturbation theory with r²SCAN.", "The strongest bonds set the cubic forces' share, which says little of a loosely held atom.", "The carriers' medians are weighted by the heat that each mode carries, and that of the free path needn't be the product of the other two. These medians follow whichever modes still carry the heat, so more scattering can raise them.", "Branches are counted from the lowest at each wavevector.", "The phonons' mesh has 9,261 wavevectors, and a listed mode's share of the heat is that of all its equivalent wavevectors together. The modes nearest Γ also stand for the longer waves that the mesh misses, so their shares, and those of the lowest frequencies, depend on the mesh. The four-phonon rates are sampled at random, so the lifetime and share of a mode that is scattered mostly that way can be far off.", "Tunnelling between branches is in the conductivity, and is left out of the shares of the heat and of the medians. Tunnelling isn't calculated again for any figure in grains, with one isotope or without four-phonon scattering.", "The grains' walls are taken to scatter every phonon.", "Wavevectors q are in the reciprocal axes of the conventional cell.", "The remaining notes are on the crystal's structure and ground state.", "The gap in r²SCAN is typically 20 to 30% too narrow, by our tests."], "caution": "Some of these results are doubtful; see the notes after them.", "structure": {"cell": {"a": 5.16}, "sites": [["Sr", "4a", 0, 0, 0], ["O", "4b", 0.5, 0.5, 0.5]], "relaxed_in": "r²SCAN", "starting_structure": "a measured one from the Crystallography Open Database"}, "values": {"conductivity_W_per_m_K": 5.8, "isotopically_pure_conductivity_W_per_m_K": 5.8, "conductivity_in_100_nm_grains_W_per_m_K": 3.6, "lattice_thermal_diffusivity_mm2_per_s": 2.5, "isochoric_heat_capacity_MJ_per_m3_K": 2.35, "heat_carriers": {"median_free_path_nm": 37, "median_speed_km_per_s": 3.2, "median_lifetime_ps": 11, "percent_of_heat_capacity_that_carries_half_the_heat": 0.61}, "frequency_below_which_heat_is_carried_cm-1": {"50%": 59, "90%": 171}, "percent_of_heat_by_frequency_cm-1": {"0 to 25": 12, "25 to 50": 32, "50 to 75": 15, "75 to 100": 10, "100 to 125": 11, "125 to 150": 7, "150 to 175": 3, "175 to 200": 3, "200 to 225": 1, "225 to 250": 0, "over 250": 5}, "percent_of_heat_by_branch": {"1": 28, "2": 33, "3": 33, "4": 1, "5": 1, "6": 3}, "modes_that_carry_the_most_heat": [{"branch": 3, "at": "q = (1/21, 1/21, 1/21)", "equivalent_wavevectors": 8, "frequency_cm-1": 31, "speed_km_per_s": 5.8, "lifetime_ps": 110, "percent_of_heat": 12.2}, {"branch": 2, "at": "q = (2/21, 0, 0)", "equivalent_wavevectors": 6, "frequency_cm-1": 20, "speed_km_per_s": 3.3, "lifetime_ps": 200, "percent_of_heat": 5.0}, {"branch": 1, "at": "q = (2/21, 0, 0)", "equivalent_wavevectors": 6, "frequency_cm-1": 20, "speed_km_per_s": 3.3, "lifetime_ps": 200, "percent_of_heat": 5.0}, {"branch": 1, "at": "q = (2/21, 2/21, 0)", "equivalent_wavevectors": 12, "frequency_cm-1": 29, "speed_km_per_s": 3.3, "lifetime_ps": 96, "percent_of_heat": 4.0}, {"branch": 1, "at": "q = (4/21, 2/21, 0)", "equivalent_wavevectors": 24, "frequency_cm-1": 45, "speed_km_per_s": 3.2, "lifetime_ps": 48, "percent_of_heat": 3.1}, {"branch": 1, "at": "q = (1/7, 1/21, 1/21)", "equivalent_wavevectors": 24, "frequency_cm-1": 34, "speed_km_per_s": 3.2, "lifetime_ps": 37, "percent_of_heat": 2.7}, {"branch": 3, "at": "q = (2/21, 2/21, 0)", "equivalent_wavevectors": 12, "frequency_cm-1": 50, "speed_km_per_s": 5.7, "lifetime_ps": 21, "percent_of_heat": 2.6}, {"branch": 3, "at": "q = (2/21, 0, 0)", "equivalent_wavevectors": 6, "frequency_cm-1": 37, "speed_km_per_s": 5.8, "lifetime_ps": 23, "percent_of_heat": 1.9}], "heat_capacity_weighted_anharmonic_linewidth_percent_of_frequency": 6.8, "cubic_forces_at_classical_thermal_displacements_percent_of_harmonic": 22, "four_phonon_percent_of_heat_carrying_phonons_scattering": 20, "tunnelling_percent_of_conductivity": 3}, "measured": ["The measured thermal conductivity of the lattice is 12 W/(m K), at 300 K (quoted by Toher et al., arXiv:1407.7789, 2014).", "Defects scatter too, so a real sample's value tends to lie below a perfect crystal's."], "ground_state": {"method": "r²SCAN", "program": "dft", "energy_above_hull_meV_per_atom": 0, "magnetic_order": "none"}, "notes_on_the_results": {"notes": ["The conductivity would be 29% higher without four-phonon scattering, and unchanged in the relaxation-time approximation.", "Our own correction for the longest sound waves, which phono3py's mesh samples poorly, gives 12% of the conductivity.", "At 600 K its phonons are strongly damped. Heat then also shifts their frequencies, which is left out, and can change the value by a third or more.", "A separate calculation of its harmonic spectrum, by frozen waves, found no imaginary mode at its own wavevectors.", "The remaining notes are on the crystal's structure and ground state.", "Learned potentials relaxed some other structures of this formula and put them higher, and DFT didn't calculate them, so one may still be lower."]}, "run_times": {"this_property": ["Drawing of randomly displaced supercells: 1 s on 4 vCPUs (AMD EPYC).", "r²SCAN single point, 76 runs: from 3 s (16 atoms, 8 k-points) to 33 s (30 atoms, 18 k-points) on 4 vCPUs, summing to 13 min.", "r²SCAN DFPT permittivity and Born charges with their ground state (2 atoms, 7×7×7 k-mesh, 8×8×8 k-mesh for the field's response in a reduced basis): 13 s on 4 vCPUs (Intel Xeon).", "phono3py and FourPhonon, phonon Boltzmann transport with three-phonon scattering and randomly sampled four-phonon processes, after a fit of force constants to given forces (2 atoms, 9,261 three-phonon q-points): 87 s on 16 vCPUs (Intel Xeon).", "Together these used 76 vCPU-minutes."]}}